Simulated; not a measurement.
{"formula": "Cs2CuHgCl6", "space_group": "I4/mmm", "property": "magnetic ordering temperature, exchange couplings and magnons", "method": {"name": "r²SCAN+U+rVV10 (U = 3 eV on Cu) fit to collinear orders' energies, with a classical Monte Carlo", "program": "The DFT code and UppASD 6.0.2", "known_error": "Our tests had too few crystals with such spins to give its error."}, "notes": ["These values belong to the calculated collinear order, which may well not be the real one, and another order would have others.", "The couplings are from the energies of collinear orders, with the relaxed crystal held. 10 runs were made, in cells of up to 40 atoms. The k-meshes have 12 to 36 points.", "The Curie–Weiss temperature is much rougher than an ordering temperature, and can have the wrong sign where couplings compete.", "With the same couplings, quantum spins S would have mean-field and Curie–Weiss temperatures (S + 1)/S times as large as these classical ones.", "With a U the couplings and magnons may still be too strong. Classical spins order too low, which can hide that in the temperature.", "The values leave out spin–orbit coupling.", "The remaining notes are on the crystal's structure and ground state.", "In our tests on five chlorides and bromides, the gap in r²SCAN with a U was up to 1.5 eV too narrow.", "r²SCAN+U+rVV10 can choose the wrong magnetic order, or give one to a crystal that really has none."], "caution": "Some of these results are doubtful; see the notes after them.", "structure": {"cell": {"a": 7.309, "c": 10.46}, "sites": [["Cs", "4d", 0, 0.5, 0.25], ["Cu", "2a", 0, 0, 0], ["Hg", "2b", 0, 0, 0.5], ["Cl", "4e", 0, 0, 0.2735], ["Cl", "8h", 0.2214, 0.2214, 0]], "relaxed_in": "r²SCAN+U+rVV10 (U = 3 eV on Cu)", "starting_structure": "a calculated one, made by putting other elements into a structure from the Materials Project or the Crystallography Open Database and relaxing it with the learned potential PET-OMat"}, "values": {"neel_temperature_K": null}, "ground_state": {"method": "r²SCAN+U+rVV10", "program": "dft", "energy_above_hull_meV_per_atom": 0, "magnetic_order": "antiferromagnetic"}, "notes_on_the_results": {"notes": ["The fit is too poor for any of the figures below to be given as a value. Such a misfit comes from couplings of more than two spins, from orbitals that are filled differently in different orders, or from longer couplings than could be fitted.", "They are fitted to E = −Σ J e·e over pairs of unit vectors, so a positive J favours parallel spins. There are 2 couplings, out to 7.4 Å, which take in those of longer bonds. Of the couplings, 1 is too small to tell from none, and taken as none. The fit misses the energies by 1.8 meV per spin, where those energies span 3.6 meV per spin. The spins are Cu 1.0 μB, by the orders' net moments.", "The chief couplings in meV, each with the first atom's number of such neighbours and how their spins lie: Cu–Cu +0.06 (8 at 7.35 Å, half opposed).", "All of one atom's couplings add up to: Cu 0.00 meV. In such a sum each counts as positive where it favours this order. In the model, parallel spins lie 0.24 meV per spin below this order, with the structure held.", "Cooled in UppASD, the model ends in another collinear order, 0.24 meV per spin below this order. In that state the Cu–Cu pairs at 7.35 Å that are opposed in this order have a mean cosine of +1.00. The gain is under twice what the fit misses its own energies by, so it doesn't show which state is really lower.", "In a classical Monte Carlo (UppASD) the cooled state orders at 1.5 K, against 1.9 K in mean field. That state isn't the collinear order that was calculated. The Curie–Weiss temperature is +1.9 K for these classical spins."]}, "run_times": {"this_property": ["r²SCAN+U+rVV10 single point, 10 runs (spin-polarised): from 6 s (20 atoms, 36 k-points) to 36 s (40 atoms, 12 k-points) on 16 vCPUs, summing to 3.2 min.", "UppASD, classical Heisenberg Monte Carlo temperature scan with the model's ground state (2 spins and 8 couplings per cell, supercells of some thousands of spins): 33 s on 16 vCPUs (AMD EPYC).", "Together these used 60 vCPU-minutes."]}}